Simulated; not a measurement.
{"formula": "InSnSbSe", "space_group": "R3m", "property": "Bader charges", "method": {"name": "r²SCAN+rVV10, with Bader's analysis of the density", "program": "our DFT code", "known_error": "In our tests on over 100 crystals, our DFT code's and VASP's mean charges of an element differed by 0.01 e in the median, and by about 0.3 e at most, in perchlorates, where our DFT code's match a calculation with all the electrons."}, "notes": ["A Bader charge is not an oxidation state: in a salt it's usually smaller, and in an alloy it also counts how the atoms share the space.", "Our own script averages the atoms' charges, and gives any maximum of the density on a bond between two like atoms of a non-metal or metalloid to those atoms.", "Electrons between the atoms, as in an electride, count as an atom's unless the density has a maximum there.", "The values leave out spin–orbit coupling."], "values": {"mean_charges_e": {"In": 0.66, "Sn": 0.68, "Sb": -0.48, "Se": -0.86}, "mean_basin_volumes_Å3": {"In": 25.4, "Sn": 28.4, "Sb": 38.8, "Se": 33.6}}, "structure": {"cell": {"a": 4.888, "c": 18.296}, "sites": [["In", "3a", 0, 0, 0], ["Sn", "3a", 0, 0, 0.4709], ["Sb", "3a", 0, 0, 0.63], ["Se", "3a", 0, 0, 0.1468]], "relaxed_in": "r²SCAN+rVV10", "starting_structure": "a calculated one from the Alexandria database"}, "ground_state": {"method": "r²SCAN+rVV10", "program": "our DFT code", "energy_above_hull_meV_per_atom": 110, "magnetic_order": "none"}, "notes_on_the_results": {"notes": ["The remaining notes are on the crystal's structure and ground state.", "Spin–orbit coupling takes the ground state's density of states at the Fermi level from 0.06 to 0.03 per eV per atom."]}, "run_times": {"this_property": ["Our DFT code, r²SCAN+rVV10 single point with Bader charges (4 atoms, 1,936 k-points): 37 s on 4 vCPUs (AMD EPYC)."]}}